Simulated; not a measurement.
{"subject": "Diffusion of one Mn adatom on W(110), with half a layer of O in threefold hollows (2×1)", "series": ["Adatoms on W(110), with half a layer of O in threefold hollows (2×1), in which the adatom changes"], "substrate": "The cell has W₆₄O₈ and one adatom, in 10.95 × 10.95 Å at 109°, and is 23.4 Å high. The slab was cut from the bulk crystal, with 4 atomic layers. The lowest 2 are held at the bulk's places. Its lattice constants are r²SCAN+rVV10's. The clean slab was relaxed in each semilocal method, also from one random shake, which found nothing lower by over 0.02 eV.", "method": {"r²SCAN+rVV10": "Plane-wave PAW in the DFT code, with a cutoff of 570 eV (the middle of a smooth one), 3 × 3 k-points centred on Γ, Gaussian smearing of 0.15 eV extrapolated to zero, and a dipole correction. Spin is collinear, with a free moment. Each site and saddle is converged to 0.03 eV/Å on DFT's own forces, and each saddle's DFT curvature along its path is negative or nearly zero, unless a doubt says otherwise. Forces had an SCF tolerance of 1e-6 eV an atom, which is looser than the default. Each energy had the default, and the program's search for lower electronic states.", "rev-vdW-DF2": "Converged in the same way in the same cell, with a cutoff of 510 eV. r²SCAN+rVV10's points didn't give its barriers, so it had a search of its own, from those paths.", "RPBE": "Converged in the same way in the same cell, with a cutoff of 510 eV. r²SCAN+rVV10's points didn't give its barriers, so it had a search of its own, from those paths.", "search": "The learned potential PET-MAD-S v1.6.0, corrected to this case's 68 r²SCAN+rVV10 points, proposed the structures. From 17 unlike places it found 3 sites and traced 10 paths between sites. Exchange with the surface's atoms isn't covered. Every energy here is DFT's, but which sites a saddle joins, and the stability of each point in other directions, rest on that corrected potential.", "left_out": "The energies have no zero-point or thermal part, and no spin–orbit coupling. The cell is neutral, and the surface has no defects but those named."}, "known_errors": ["Against 87 measured barriers on flat faces, mostly of metals, r²SCAN+rVV10's median error is 26% (0.08 eV), more often too high than too low, which misses our mark of 20%. Between cases that share an adatom or a substrate and differ by over 0.1 eV, it has the right order in 169 of 186 pairs, with a mean error of 47% of the mean difference. The measurements have errors too, and those of different laboratories sometimes differ severalfold. Only 9 of them aren't on metals (Ge(001), Si(001), TiO2(110), graphene), and there the median error is 31% (0.09 eV), or 26% in PBEsol.", "Against 26 measured adsorption energies of metal atoms, nearly all on metals, r²SCAN+rVV10's median error is 26% (0.53 eV; always guessing the measured median gives 15%), and it binds too strongly in 21. That misses our mark of 10%.", "A harder search from other starts, begun on another potential, was made for 19 random cases of this sort (4 slower ones, on the less symmetric faces above all, had not ended, and may do worse). It changed 1 of 18 barriers by over 0.03 eV (+0.12 eV), and 3 more had a value in only one of the searches. Rearranged structures are only met by chance, and it met one over 0.1 eV below the usual search's lowest in 4 of those cases. In one its lowest site was 0.1 eV (3%) lower.", "Thicker or wider slabs of this sort weren't tried with an adatom."], "meanings": "An adsorption energy is from the clean slab and the free atom, and is negative where the atom binds. A barrier for hopping is the highest saddle on the lowest route that was found from the adatom's lowest site to a copy of it, less that site's energy. A structure counts as rearranged, and not as a site, if an atom of the slab has left its place, or if the adatom lies over 2 Å below where it would touch the slab from above (by covalent radii).", "doubts": ["Some of these results are doubtful; see the notes after them."], "energies_eV": {"barrier for hopping, in the easiest direction": {"r²SCAN+rVV10": 0.477, "rev-vdW-DF2": 0.451, "RPBE": 0.371}, "barrier for hopping, in any other direction": {"r²SCAN+rVV10": 0.662, "rev-vdW-DF2": 0.885, "RPBE": 0.942}, "adsorption energy": {"r²SCAN+rVV10": -2.714, "rev-vdW-DF2": -2.691, "RPBE": -2.171}}, "agreement_between_methods": ["The barrier for hopping spans 0.106 eV among these 3 methods, or 24% of their mean size.", "The adsorption energy spans 0.543 eV among these 3 methods, or 22% of their mean size.", "They agree on the sign of each energy that more than one of them gives."], "rates_per_second": {"about": "At 25, 100, 250 and 400 °C, for crossing one copy of that saddle from the site that its barrier counts from, by transition-state theory with no tunnelling or recrossing. Every method takes r²SCAN+rVV10's prefactors, which treat the adatom alone, on a held slab, as a quantum harmonic oscillator. The prefactors haven't been checked against measurements, and an error of 0.1 eV in a barrier changes a rate 49-fold at 25 °C and 5.6-fold at 400 °C.", "hopping, in the easiest direction": {"prefactor": "3.8e12, 3.8e12, 3.8e12, 3.8e12 (from vibrations of 2.8, 4.0 and 5.2 THz at the site, and 2.8 and 5.5 THz across the saddle)", "r²SCAN+rVV10": "3.3e4, 1.4e6, 9.7e7, 1.0e9", "rev-vdW-DF2": "9.1e4, 3.1e6, 1.7e8, 1.6e9", "RPBE": "2.1e6, 3.7e7, 1.0e9, 6.3e9", "fastest_over_slowest": "62, 27, 10, 6.2"}, "hopping, in any other direction": {"prefactor": "2.7e12, 2.7e12, 2.7e12, 2.7e12 (from vibrations of 2.8, 4.0 and 5.2 THz at the site, and 3.9 and 5.6 THz across the saddle)", "r²SCAN+rVV10": "1.7e1, 3.1e3, 1.1e6, 3.0e7", "rev-vdW-DF2": "3.0e-3, 3.0e0, 8.0e3, 6.4e5", "RPBE": "3.2e-4, 5.1e-1, 2.3e3, 2.4e5", "fastest_over_slowest": "5.4e4, 6.0e3, 5.0e2, 1.2e2"}}, "routes_in_r²SCAN+rVV10": {"barrier for hopping, in the easiest direction": "On the corrected potential the route has 3 moves, of 1.9, 2.7 and 1.9 Å, and advances by (0.9, -2.6) Å.", "barrier for hopping, in any other direction": "On the corrected potential the route has 2 moves, of 1.9 and 3.5 Å, and advances by (4.6, 2.6) Å."}, "sites_and_saddles_in_r²SCAN+rVV10": {"lowest site": {"nearest_neighbours_A": "1 O at 2.14, 1 W at 2.63, 1 W at 2.71, 1 W at 2.84, 1 W at 3.12", "height_over_the_clean_slab's_outermost_atom_A": 0.92, "most_displaced_atom_of_the_slab": "O, by 0.16 Å", "adatom's_Bader_charge_e": 0.63, "adatom's_Hirshfeld_moment_muB": 4.49, "cell's_moment_muB": 4.13, "change_in_the_work_function_eV": -0.64, "atoms_around_the_adatom_A": "Mn 0.00 0.00 0.00; O -1.92 -0.48 -0.81; W -0.63 -1.44 -2.12; W 1.12 1.31 -2.09; W -1.51 1.21 -2.07; W 2.01 -1.25 -2.04; O -1.11 -3.09 -0.92; O 2.61 2.15 -0.90; O 3.51 -0.45 -0.90; O -2.92 2.14 -0.91"}, "saddle of the hop in the easiest direction": {"energy_over_the_lowest_site_eV": 0.477, "nearest_neighbours_A": "1 O at 2.08, 1 W at 2.56", "height_over_the_clean_slab's_outermost_atom_A": 1.32, "most_displaced_atom_of_the_slab": "O, by 0.17 Å", "adatom's_Bader_charge_e": 0.66, "adatom's_Hirshfeld_moment_muB": 4.97, "cell's_moment_muB": 4.79, "change_in_the_work_function_eV": -0.72, "adatom's_rough_share_of_the_motion_along_the_path": 0.99, "atoms_around_the_adatom_A": "Mn 0.00 0.00 0.00; O 1.49 0.83 -1.20; W -0.09 0.00 -2.56; O 2.31 -1.76 -1.29; W -2.70 -0.11 -2.46; W 0.85 -2.56 -2.48; O 0.47 3.41 -1.31; W 2.79 -0.10 -2.46; W -0.97 2.58 -2.51; O -3.20 -1.77 -1.32; W 1.87 2.47 -2.47; W -1.78 -2.69 -2.47"}, "saddle of the hop in another direction": {"energy_over_the_lowest_site_eV": 0.662, "nearest_neighbours_A": "2 O at 2.09, 1 W at 2.99", "height_over_the_clean_slab's_outermost_atom_A": 1.68, "most_displaced_atom_of_the_slab": "O, by 0.12 Å", "adatom's_Bader_charge_e": 0.81, "adatom's_Hirshfeld_moment_muB": 5.53, "cell's_moment_muB": 5.58, "change_in_the_work_function_eV": -0.4, "adatom's_rough_share_of_the_motion_along_the_path": 0.99, "atoms_around_the_adatom_A": "Mn 0.00 0.00 0.00; O -0.60 1.23 -1.58; O 0.30 -1.32 -1.59; W 0.79 0.36 -2.86; W -2.08 0.46 -2.89; W -1.17 -2.12 -2.88; W 1.69 -2.23 -2.81; W -0.14 2.92 -2.83"}, "other site 1": {"energy_over_the_lowest_site_eV": 0.089, "nearest_neighbours_A": "1 O at 2.06, 1 O at 2.14, 1 W at 2.61, 1 W at 2.75", "height_over_the_clean_slab's_outermost_atom_A": 1.04, "most_displaced_atom_of_the_slab": "O, by 0.16 Å", "adatom's_Bader_charge_e": 0.83, "adatom's_Hirshfeld_moment_muB": 4.51, "cell's_moment_muB": 4.2, "change_in_the_work_function_eV": -0.76, "atoms_around_the_adatom_A": "Mn 0.00 0.00 0.00; O 1.68 -0.77 -0.91; O 0.75 1.78 -0.91; W -0.78 1.02 -2.27; W 0.14 -1.61 -2.22; W 2.09 0.88 -2.19; W -2.47 -1.71 -2.17; W 3.01 -1.70 -2.17; O -3.89 -0.77 -1.03; W -3.39 0.88 -2.18"}}, "in_the_other_searches": {"rev-vdW-DF2": {"lowest site": {"nearest_neighbours_A": "1 O at 2.14, 1 W at 2.56, 1 W at 2.63, 1 W at 2.79, 1 W at 3.04", "size_of_the_adatom's_moment_muB": 3.92}, "saddle of the easiest hop": {"nearest_neighbours_A": "1 O at 1.86, 1 W at 2.44", "size_of_the_adatom's_moment_muB": 3.91}}, "RPBE": {"lowest site": {"nearest_neighbours_A": "1 O at 2.20, 1 W at 2.62, 1 W at 2.68, 1 W at 2.85, 1 W at 3.07", "size_of_the_adatom's_moment_muB": 4.12}, "saddle of the easiest hop": {"nearest_neighbours_A": "1 O at 1.89, 1 W at 2.50, 1 O at 2.62, 1 W at 2.96", "size_of_the_adatom's_moment_muB": 4.09}}}, "clean_surface": {"work_function_eV": {"r²SCAN+rVV10": 5.13, "rev-vdW-DF2": 5.33, "RPBE": 5.0}, "top_layer's_d_band_centre_from_the_Fermi_level_eV": {"r²SCAN+rVV10": {"W": -0.15}}}, "free_atom": {"moment_muB": {"r²SCAN+rVV10": 5.0, "rev-vdW-DF2": 5.0, "RPBE": 5.0}}, "notes_on_the_results": {"doubts": ["The separate search in RPBE gave a lower barrier for hopping in the easiest direction. Its saddle isn't quite r²SCAN+rVV10's, so the difference may be a missed path's, and not the functional's."]}, "run_times": ["r²SCAN+rVV10 relaxation of a clean slab (72 atoms): 1,171 s on 16 vCPUs (AMD EPYC).", "search for sites and paths on the learned potential PET-MAD-S v1.6.0 (73 atoms): 635 s on 8 vCPUs (Intel Xeon).", "r²SCAN+rVV10 single points that steer the search in the DFT code, 21 runs (73 atoms): 17 to 29 s each on one H100.", "search for sites and paths on the learned potential PET-MAD-S v1.6.0, corrected to the DFT points so far, 3 runs (73 atoms): 270 to 664 s each on 16 vCPUs (AMD EPYC, Intel Xeon).", "r²SCAN+rVV10 points that settle a minimum, and its search for lower states, in the DFT code, 2 runs (73 atoms): 51 to 71 s each on one H100.", "r²SCAN+rVV10 points that settle a saddle, and its search for lower states, in the DFT code, 4 runs (73 atoms): 51 to 79 s each on one H100.", "search for sites and paths on the learned potential PET-MAD-S v1.6.0, corrected to the DFT points so far, 10 runs (73 atoms): 181 to 598 s each on 8 vCPUs (AMD EPYC, Intel Xeon).", "r²SCAN+rVV10 single point of a clean slab, with the search for lower states, in the DFT code (72 atoms): 992 s on 16 vCPUs (AMD EPYC).", "r²SCAN+rVV10 states of a free atom in the DFT code (1 atoms): 38 s on 8 vCPUs (AMD EPYC).", "r²SCAN+rVV10 single points for the adatom's vibrations in the DFT code, 3 runs (73 atoms): 48 to 65 s each on one H100.", "rev-vdW-DF2 relaxation of a clean slab, 2 runs (72 atoms): 103 to 569 s each on 16 vCPUs (AMD EPYC, Intel Xeon).", "rev-vdW-DF2 single point of a clean slab, with the search for lower states, in the DFT code (72 atoms): 304 s on 16 vCPUs (AMD EPYC).", "rev-vdW-DF2 states of a free atom in the DFT code (1 atoms): 78 s on 8 vCPUs (Intel Xeon).", "rev-vdW-DF2 points that settle a minimum, and its search for lower states, in the DFT code, 2 runs (73 atoms): 40 to 54 s each on one H100.", "rev-vdW-DF2 points that settle a saddle, and its search for lower states, in the DFT code, 7 runs (73 atoms): 37 to 93 s each on one H100.", "rev-vdW-DF2 single points that steer the search in the DFT code, 9 runs (73 atoms): 15 to 30 s each on one H100.", "RPBE relaxation of a clean slab, 2 runs (72 atoms): 90 to 520 s each on 16 vCPUs (AMD EPYC, Intel Xeon).", "RPBE single point of a clean slab, with the search for lower states, in the DFT code (72 atoms): 565 s on 16 vCPUs (AMD EPYC).", "RPBE states of a free atom in the DFT code (1 atoms): 37 s on 8 vCPUs (Intel Xeon).", "RPBE points that settle a minimum, and its search for lower states, in the DFT code, 5 runs (73 atoms): 38 to 73 s each on one H100.", "RPBE points that settle a saddle, and its search for lower states, in the DFT code, 8 runs (73 atoms): 38 to 104 s each on one H100.", "search for sites and paths on the learned potential PET-OMat-S v1.0.0, corrected to the DFT points so far (73 atoms): 474 s on 8 vCPUs (AMD EPYC).", "RPBE single points that steer the search in the DFT code, 9 runs (73 atoms): 12 to 21 s each on one H100."]}